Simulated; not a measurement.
{"formula": "CdThBr6", "space_group": "R-3", "property": "electric field gradients and quadrupole couplings", "method": {"name": "r²SCAN+rVV10", "program": "dft", "known_error": "In our tests on 74 crystals, 83 quadrupole couplings of various elements lay typically 10% from the measured ones, and within 25% four times in five, though small ones can be far off."}, "notes": ["The gradients are for atoms at rest. Vzz is the tensor's principal value of largest size. A coupling is the size of eQVzz/h, for the isotope's tabulated quadrupole moment Q (Stone, IAEA, INDC(NDS)-0833, 2021).", "Spin–orbit coupling is left out, which can move the gradients at and beside Th. In our tests it moved some heavy elements' by next to nothing, and Bi's in Bi₂Se₃ by over half.", "We haven't compared a gradient at Th with measurement, so the known error doesn't cover it.", "The remaining notes are on the crystal's structure and ground state.", "The gap of a halide in r²SCAN+rVV10 is typically 25 to 35% too narrow, by our tests."], "values": {"sites": {"Cd": {"Vzz_1e21_V_per_m2": -0.083, "asymmetry": 0.0}, "Th": {"Vzz_1e21_V_per_m2": -3.12, "asymmetry": 0.0, "isotope": "229Th", "quadrupole_coupling_size_MHz": 234, "highest_NQR_line_MHz": 70.3}, "Br": {"Vzz_1e21_V_per_m2": 17.5, "asymmetry": 0.39, "Vzz_axis": "at 15° to its shortest bond (to Cd)", "isotope": "79Br", "quadrupole_coupling_size_MHz": 130, "highest_NQR_line_MHz": 66.8}}}, "structure": {"cell": {"a": 6.838, "c": 19.211}, "sites": [["Cd", "3a", 0, 0, 0], ["Th", "3b", 0, 0, 0.5], ["Br", "18f", 0.0046, 0.3276, 0.7485]], "relaxed_in": "r²SCAN+rVV10", "starting_structure": "a calculated one from the Alexandria database"}, "ground_state": {"method": "r²SCAN+rVV10", "program": "dft", "energy_above_hull_meV_per_atom": 68, "magnetic_order": "none"}, "notes_on_the_results": {"notes": ["By Löwdin's projections, Br's p orbital along the axis of Vzz holds 1.73 electrons, and the two across it 1.85 each on average. These counts move charge from anions to cations, so they compare only between sites with like neighbours, and to about 0.03 electron. In our tests an imbalance of under 0.2 electron followed the gradient poorly."]}, "run_times": {"this_property": ["r²SCAN+rVV10 single point with electric field gradients (8 atoms, 196 k-points): 34 s on 4 vCPUs (Intel Xeon).", "r²SCAN+rVV10 single point (8 atoms, 196 k-points): 21 s on 4 vCPUs (Intel Xeon).", "Together these used 3.7 vCPU-minutes."]}}